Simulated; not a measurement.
{"formula": "BaSrPtGa", "space_group": "R3m", "property": "electric field gradients and quadrupole couplings", "method": {"name": "r²SCAN+rVV10", "program": "dft", "known_error": "These runs use the DFT code's usual PAW data, as the ground state did."}, "notes": ["The gradients are for atoms at rest. Vzz is the tensor's principal value of largest size. A coupling is the size of eQVzz/h, for the isotope's tabulated quadrupole moment Q (Stone, IAEA, INDC(NDS)-0833, 2021).", "Spin–orbit coupling is left out, which can move the gradients at and beside Pt. In our tests it moved some heavy elements' by next to nothing, and Bi's in Bi₂Se₃ by over half.", "We haven't compared a gradient at Pt with measurement, so the known error doesn't cover it.", "The gradients are those of the magnetic state, whose order, uneven filling of the orbitals or slight distortion can give a site a gradient or an asymmetry that the structure's symmetry forbids. Where it makes a site's atoms differ, the largest is given. An NQR line leaves out the hyperfine field of that order, which would split it."], "caution": "Some of these results are doubtful; see the notes after them.", "structure": {"cell": {"a": 4.434, "c": 25.066}, "sites": [["Ba", "3a", 0, 0, 0], ["Sr", "3a", 0, 0, 0.1655], ["Pt", "3a", 0, 0, 0.4195], ["Ga", "3a", 0, 0, 0.7534]], "relaxed_in": "r²SCAN+rVV10", "starting_structure": "a calculated one from the Alexandria database"}, "values": {"sites": {"Ba": {"Vzz_1e21_V_per_m2": -6.63, "asymmetry": 0.0, "isotope": "137Ba", "quadrupole_coupling_size_MHz": 37.8, "highest_NQR_line_MHz": 18.9}, "Sr": {"Vzz_1e21_V_per_m2": -0.42, "asymmetry": 0.0, "isotope": "87Sr", "quadrupole_coupling_size_MHz": 3.08, "highest_NQR_line_MHz": 0.514}, "Pt": {"Vzz_1e21_V_per_m2": 27.8, "asymmetry": 0.0, "Vzz_axis": "along c"}, "Ga": {"Vzz_1e21_V_per_m2": 10.7, "asymmetry": 0.0, "isotope": "69Ga", "quadrupole_coupling_size_MHz": 44.4, "highest_NQR_line_MHz": 22.2}}}, "ground_state": {"method": "r²SCAN+rVV10", "program": "dft", "energy_above_hull_meV_per_atom": 37, "magnetic_order": "ferromagnetic", "kind_of_order_is_decided_in_this_method": false}, "notes_on_the_results": {"notes": ["By Löwdin's projections in the DFT code, Pt's d orbitals hold 9.06 electrons, and dxy + dx²−y² − (dxz + dyz)/2 − dz² is −0.07, with z along the axis of Vzz. These counts move charge from anions to cations, so they compare only between sites with like neighbours, and to about 0.03 electron. A positive imbalance makes Vzz more positive, but uneven p orbitals, which aren't counted, often outweigh it.", "The gradient at Pt is what is left of large parts that cancel.", "At Ba, Sr and Ga, a coarser mesh of k-points may change the gradient by up to a quarter, or by 0.04 × 10²¹ V/m² where it is small.", "The remaining notes are on the crystal's structure and ground state.", "The magnetic order is undecided, since no order with opposed spins was tried. DFT often gives a metal weak moments that the real one lacks, so this one's may not be real."]}, "run_times": {"this_property": ["r²SCAN+rVV10 single point with electric field gradients (4 atoms, 8,000 k-points, spin-polarised): 2.4 min on 16 vCPUs (Intel Xeon).", "r²SCAN+rVV10 single point with electric field gradients on a coarser k-mesh as a check (4 atoms, 3,200 k-points, spin-polarised): 9.7 min on 4 vCPUs (Intel Xeon).", "r²SCAN+rVV10 single point (4 atoms, 1,728 k-points, spin-polarised): 59 s on 16 vCPUs (AMD EPYC).", "Together these used 93 vCPU-minutes."]}}